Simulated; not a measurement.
{"formula": "Ti2VMo3", "space_group": "Cmmm", "property": "relaxed structure and formation energy", "method": {"name": "r²SCAN", "program": "dft", "known_error": "On alloys and other crystals with few anions or none in our tests, it missed measured formation enthalpies by 0.05 eV per atom and volumes by 1.5% on average. Its competing phases and elements may have used any of our builds. Put on one zero, their energies agreed within 0.13 meV per atom in nine of ten, but about one magnetic run in fifty ended in another state."}, "notes": ["A learned potential took the relaxation's first steps, and DFT finished it. No distortion of lower symmetry was looked for, except any that an order of spins or orbitals brings, so the crystal may be unstable against one.", "The hull is built from a list of measured and predicted phases of these elements, in the same method. Most of those were relaxed by a learned potential and then loosely by DFT, which in a few left the potential's cell as it was.", "In our tests the cohesive energies of 22 transition metals missed by 0.4 eV per atom on average, and a compound carries its elements' errors in proportion.", "The states at the Fermi level are averaged over about 0.1 eV.", "A label such as Ti1 counts that element's sites, in the structure's order.", "The formation energy is relative to ω-Ti (lower in r²SCAN than its usual form), bcc V and bcc Mo.", "Our list of phases has no other structure of this formula, so none was compared."], "structure": {"cell": {"a": 4.469, "b": 12.983, "c": 6.297}, "sites": [["Ti", "2a", 0, 0, 0], ["Ti", "2d", 0, 0, 0.5], ["Ti", "4i", 0, 0.3337, 0], ["V", "4j", 0, 0.3332, 0.5], ["Mo", "4l", 0, 0.5, 0.2572], ["Mo", "8n", 0, 0.1705, 0.2598]], "relaxed_in": "r²SCAN", "before_relaxation": {"source": "a calculated one from the Alexandria database", "space_group": "Cmmm", "cell": {"a": 4.471, "b": 13.093, "c": 6.317}, "sites": [["Ti", "2a", 0, 0, 0], ["Ti", "2d", 0, 0, 0.5], ["Ti", "4i", 0, 0.3338, 0], ["V", "4j", 0, 0.3331, 0.5], ["Mo", "4l", 0, 0.5, 0.2561], ["Mo", "8n", 0, 0.1696, 0.2587]]}}, "values": {"formation_energy_eV_per_atom": -0.04, "energy_above_hull_meV_per_atom": 83, "cohesive_energy_eV_per_atom": 5.2, "band_gap_eV": 0.0, "states_at_fermi_level_per_eV_per_atom": 1.45, "unenhanced_sommerfeld_coefficient_mJ_per_K2_per_mol_of_atoms": 3.43, "density_g_per_cm3": 7.9, "volume_Å3_per_atom": 15.22, "magnetic_order": "none", "dimensions_of_bonding": 3, "is_polar": false, "nearest_neighbours_Å": {"V–Mo": 2.6, "Ti–Mo": 2.68}, "neighbours": {"Ti1": "8 Mo (4 at 2.75 and 4 at 2.76 Å) and 6 Ti (4 at 3.11 and 2 at 3.15 Å)", "Ti2": "8 Mo (4 at 2.68 and 4 at 2.71 Å), 4 V at 3.11 Å and 2 Ti at 3.15 Å", "Ti3": "8 Mo (2 at 2.68, 2 at 2.70 and 4 at 2.77 Å), 4 Ti (2 at 3.11 and 2 at 3.12 Å) and 2 V at 3.15 Å", "V": "8 Mo (2 at 2.60, 2 at 2.65 and 4 at 2.70 Å), 2 V at 3.11 Å and 4 Ti (2 at 3.11 and 2 at 3.15 Å)", "Mo1": "2 V at 2.65 Å, 6 Ti (2 at 2.70, 2 at 2.71 and 2 at 2.76 Å) and 6 Mo (1 at 3.06, 4 at 3.15 and 1 at 3.24 Å)", "Mo2": "3 V (1 at 2.60 and 2 at 2.70 Å), 5 Ti (2 at 2.68, 1 at 2.75 and 2 at 2.77 Å) and 6 Mo at 3.03 to 3.27 Å"}, "lowest_mixture_of_other_formulas": [{"formula": "TiMo2", "space_group": "I4/mmm", "share_of_atoms": 0.375, "formation_energy_eV_per_atom": -0.147, "structure_is_from": "OQMD"}, {"formula": "Ti3Mo2", "space_group": "R-3m", "share_of_atoms": 0.347, "formation_energy_eV_per_atom": -0.101, "structure_is_by_analogy": true}, {"formula": "V3Mo2", "space_group": "R-3m", "share_of_atoms": 0.278, "formation_energy_eV_per_atom": -0.121, "structure_is_by_analogy": true}], "energy_above_that_mixture_meV_per_atom": 83}, "notes_on_the_results": {"notes": ["No lower state came from starting with parallel or opposed spins."]}, "run_times": {"relaxation_and_ground_state": ["The learned potential PET-OMat, first guess at the structure, which DFT may not use (12 atoms): 10 s on 4 vCPUs (AMD EPYC).", "r²SCAN single point, 17 runs (12 atoms): from 12 s (192 k-points, light settings) to 40 s (200 k-points, spin-polarised, light settings) on 4 vCPUs, summing to 8.4 min.", "r²SCAN single point, 4 runs (spin-polarised, light settings): from 14 s (12 atoms, 200 k-points) to 36 s (24 atoms, 96 k-points) on 16 vCPUs (AMD EPYC), summing to 1.7 min.", "r²SCAN relaxation, 2 runs (12 atoms): 17 s (216 k-points, 6 steps) and 28 s (480 k-points, 7 steps) on 16 vCPUs (AMD EPYC).", "r²SCAN single point with band energies (12 atoms, 270 k-points, bands at 214 k-points): 17 s on 16 vCPUs (AMD EPYC).", "Together these used 78 vCPU-minutes."]}}